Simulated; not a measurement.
{"formula": "BaCoN", "space_group": "Pnma", "property": "orbital make-up of the electronic states", "method": {"name": "r²SCAN, with Löwdin's projections of the states", "program": "our DFT code", "known_error": "In our tests on 61 crystals, our DFT code and VASP agreed within 0.05 eV on a centre and 1 point on a share nine times in ten, but another choice of orbitals often changes a share by 10 to 60% of itself, and typically moves a centre by 0.1 eV, or by 0.3 for an early metal's d and 0.7 for a metal's p."}, "notes": ["Our DFT code projects the states on free atoms' orbitals, made orthogonal by Löwdin's method, and our own script averages over energy, so counts and shares are approximate.", "A shell's centre is the mean energy of the middle 80% of its filled states, over all its element's atoms, and its marks are the means around their 10% and 90% points. Its count includes its share of the bonds, so a formally empty shell has one too.", "What a shell has below the lowest energy that is counted, as in the 2s bands of N, O and F, is left out, so its count can be short.", "Energies are from the valence-band top, and states are counted down to −12 eV, or −17 for Ba 5p. A shell may have gaps between its marks, so its centre is a mean and needn't be a level. Weight in a distant band can pull a mark far out, and the centre too.", "The shares of the highest filled and the lowest empty state are means over any states that are degenerate with them. Those within 0.3 eV can differ, since a flatter band nearby can outweigh that state.", "The rest of the states lies in shells that aren't named, such as most elements' outer s, or in no orbital, as between the atoms. Most metals' empty p shells aren't projected on, so their neighbours' counts and shares take in part of that weight.", "The empty d shell of Ba is projected on for the shares, and not for the counts.", "The d shell of Ba is wide enough to take in part of the neighbours' states, so its weight in the filled states can be too high.", "These states are calculated without spin–orbit coupling, which would split Ba 5p.", "The remaining notes are on the crystal's structure and ground state.", "r²SCAN can choose the wrong magnetic order, or give one to a crystal that really has none."], "caution": "The crystal's structure or ground state is in some doubt; see the notes after the results.", "values": {"filled_shells": {"Ba 5p": {"electrons_per_atom": 6.0, "centre_eV": -13.14, "lower_mark_eV": -14.1, "upper_mark_eV": -12.5}, "Co 3d": {"electrons_per_atom": 7.6, "centre_eV": -1.83, "lower_mark_eV": -4.5, "upper_mark_eV": -0.2}, "N 2p": {"electrons_per_atom": 4.5, "centre_eV": -3.32, "lower_mark_eV": -5.3, "upper_mark_eV": -1.2}}, "shares_within_0.3_eV_of_the_valence_band_top_percent": {"Co 3d": 87, "Ba 5d": 6, "N 2p": 4, "the rest": 3}, "shares_within_0.3_eV_of_the_conduction_band_bottom_percent": {"Ba 5d": 69, "Co 3d": 18, "N 2p": 4, "the rest": 10}, "shares_of_the_highest_filled_state_percent": {"Co 3d": 90, "N 2p": 4, "Ba 5d": 2, "the rest": 3}, "shares_of_the_lowest_empty_state_percent": {"Ba 5d": 79, "Co 3d": 10, "N 2p": 3, "the rest": 8}}, "structure": {"cell": {"a": 9.59, "b": 23.654, "c": 5.475}, "sites": [["Ba", "4c", -0.0021, 0.25, 0.0018], ["Ba", "8d", 0.1594, 0.5492, 0.4946], ["Ba", "8d", 0.169, 0.1515, 0.4595], ["Co", "4a", 0, 0, 0], ["Co", "8d", 0.0079, 0.6033, 0.0395], ["Co", "8d", 0.1557, 0.6984, 0.4626], ["N", "4c", 0.2717, 0.25, 0.1694], ["N", "8d", 0.0693, 0.0576, 0.1834], ["N", "8d", 0.0834, 0.6493, 0.2559]], "relaxed_in": "r²SCAN", "starting_structure": "a calculated one from the Materials Project"}, "ground_state": {"method": "r²SCAN", "program": "our DFT code", "energy_above_hull_meV_per_atom": 0, "magnetic_order": "antiferromagnetic"}, "notes_on_the_results": {"notes": ["The highest energy at which Ba 5p holds most of the states is −12.31 eV, and the next band begins 6.35 eV above that.", "The remaining notes are on the crystal's structure and ground state.", "Calculated moments can open a gap as narrow as this crystal's in one that is really a metal, as r²SCAN's do in TaSe₂, though a real gap may also be wider."]}, "run_times": {"this_property": ["Our DFT code, r²SCAN single point with density of states, 2 runs (60 atoms, 54 k-points, 180-point k-mesh for the density of states, spin-polarised): 28 to 30 min each on 16 vCPUs (AMD EPYC).", "Of these, the runs added for the analysis of the shells (methods run: r²SCAN) used 7.5 vCPU-hours.", "Of these, the runs added for the analysis of the band edges (methods run: r²SCAN) used 7.9 vCPU-hours.", "A calculation may also rest on runs that weren't added for it."]}}